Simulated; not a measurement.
{"property": "cleavage", "host": "Ru", "host_structure": "hcp", "plane": "(0 0 0 1)", "series": ["The cleavage of hcp Ru", "The cleavage of hcp crystals on (0 0 0 1)"], "definition": "The work of separation is the energy to part the crystal at a cut, per unit area, and so is the sum of the two new faces' energies. The rigid one moves the two sides apart with no atom relaxed, and the traction is its slope with the opening. The cut is the one with the lowest relaxed work that was found in the plane's own cell, and the lowest work also counts any wider cell that was searched. Griffith's toughness is the stress intensity at which a sharp mode-I crack on this plane releases the lowest work, by anisotropic elasticity in plane strain. It is given as a range over the directions of the crack's front. It leaves out lattice trapping and plastic flow, so a ductile metal's real toughness is far higher. The z axis is the plane's normal, so a slab's upper face is (0 0 0 1).", "method": "r²SCAN in VASP 6.6.1 (a patched build), on 8 atoms that are 17.0 Å thick, in a cell of 2.70 × 2.70 Å at 60°, with about 12.5 Å of vacuum once they're apart. The learned potential PET-MAD ranked 1 cut of the plane's own cell, and searched the lowest for other forms, in 32 relaxations from shakes and bursts of heat. It searched 1 doubled cell and the 2×2 one likewise, for reconstructions and stepped cuts, in 179 more. r²SCAN then relaxed the starts that are listed, and every value and structure here is DFT's. No atom was added or removed, and a reconstruction of a longer period would be missed. Proposed forms in which a layer peels off, or a whole dense plane of a clean face slides onto other sites, were left out, since in a metastable crystal they begin another phase. The slab's middle, with 2 of its atoms, was held as in the crystal. The rest was relaxed on 169 k-points, and the energy is on 432 k-points, with Methfessel–Paxton smearing of 0.16 eV and, where its faces differ, a dipole correction. A relaxation had that only if the slab has a gap and its two vacuum levels differ by over 1 eV. The closed cell has the same points in the plane, and its cut was opened by lengthening its third vector, with fewer points along that as it opens, which can move the curve's tail by up to 3% of the work. All values are from plane waves to 600 eV and the PAW dataset Ru_sv_GW. Stresses were corrected for the basis's Pulay stress. Moments, parallel on each face, were tried on any d elements among the atoms that lose bonds. A magnetic state is given if it's over 4 meV lower, so where moments are just setting in, a traction can be too high by a few per cent of the peak. PBEsol, RPBE and r²SCAN+rVV10 repeated the key energies, and the traction at r²SCAN's peak, as single points on its structures, strained to their own lattices, but for r²SCAN+rVV10, which is on r²SCAN's. The other functionals had the starting moments of r²SCAN's magnetic states, and tried no others. Bader's charges are from critic2. Neighbours are listed out to 3.22 Å, or to 1.22 times the nearest one's distance if that is more, and gaps are those on the k-mesh. There is no spin–orbit coupling, zero-point motion or temperature.", "known_errors": "The main method missed its check against published measurements, most of them taken from abstracts or at second hand: Griffith's toughness was off by 64% (1.3 MPa√m) at the median of 12 measured planes of metallic crystals, and too low in 9, as plastic flow adds to the real one, and the order was right in 60% of the pairs whose measurements differ by over 30%. The plane of lowest toughness was one that is seen to cleave most readily in 36 of 47 crystals. In a sample of planes, a finer k-mesh or a thicker slab moved the work by under 1%, but by 3% where a face reconstructs deeply. Single points in a second code, our DFT code, on the same structures gave most works within 2%, and all within about 4%. With dispersion a slab still attracts its images: twice the vacuum raised such functionals' works by up to 0.013 J/m², which is 3% of a layered crystal's. A harder search of the wider cells was then added wherever a wider form competes, except in metallic elements, but such a plane may have a still lower one. The traction is that of the cut of the lowest rigid work, and on the learned potential another cut's peak is over 10% lower in 4% of planes.", "rigid_work_of_separation_J_per_m2": {"r2SCAN": 5.88, "PBEsol": 6.25, "RPBE": 4.99, "r2SCAN+rVV10": 6.7}, "relaxed_work_of_separation_J_per_m2": {"r2SCAN": 5.7, "PBEsol": 6.09, "RPBE": 4.84, "r2SCAN+rVV10": 6.5}, "agreement_on_the_lowest_work": "The methods span 1.66 J/m², or 29% of their mean size.", "peak_traction_GPa": {"r2SCAN": 39.7, "PBEsol": 42.3, "RPBE": 34.9, "r2SCAN+rVV10": 42.1}, "agreement_on_the_traction": "The methods span 7.4 GPa, or 19% of their mean size.", "opening_at_the_peak_r2SCAN_ang": 0.51, "Griffith_toughness_r2SCAN_MPa_sqrt_m": [1.82, 1.82], "stiffness_along_the_normal_r2SCAN_GPa": 683, "cut": {"bonds_broken_in_the_cell": "3 Ru–Ru of 2.64 Å", "outermost_atoms": "1 Ru on both faces", "gap_between_its_atomic_planes_ang": 2.13, "bonds_broken_per_nm2": 47.4, "rigid_work_per_broken_bond_r2SCAN_eV": 0.77}, "perfect_crystal_r2SCAN": {"space_group": "P6_3/mmc (194)", "conventional_cell_to_which_the_indices_refer": {"a_ang": 2.704, "c_ang": 4.26, "gamma": 120.0}, "atoms": [{"element": "Ru", "neighbours_ang": "6 Ru at 2.641, 6 Ru at 2.704", "bader_charge_e": 0.0}]}, "rigid_opening_r2SCAN": {"columns": ["opening_ang", "energy_J_per_m2", "traction_GPa"], "rows": ["0 | 0.0 | 0.14", "0.15 | 0.211 | 25.0", "0.3 | 0.681 | 36.0", "0.45 | 1.251 | 39.5", "0.51 | 1.487 | 39.7", "0.6 | 1.841 | 39.2", "0.8 | 2.594 | 36.0", "1.05 | 3.42 | 30.1", "1.4 | 4.313 | 21.3", "1.9 | 5.119 | 11.4", "2.6 | 5.614 | 4.12", "3.6 | 5.821 | 1.0", "apart | 5.877 | –"]}, "starts_on_the_coarser_mesh_r2SCAN": [{"start": "the rigid cut", "work_J_per_m2": 5.7, "ended": "as the one given"}, {"start": "a shake of the best", "work_J_per_m2": 5.7}], "relaxed_slab_r2SCAN": {"work_function_eV": 5.01, "outermost_atoms_of_either_face": [{"element": "Ru", "depth_ang": 0.0, "moved_outwards_ang": -0.08, "moved_sideways_ang": 0.0, "neighbours_ang": "3 Ru at 2.574, 6 Ru at 2.704", "bader_charge_e": -0.06}, {"element": "Ru", "depth_ang": 2.05, "moved_outwards_ang": 0.0, "moved_sideways_ang": 0.0, "neighbours_ang": "3 Ru at 2.574, 3 Ru at 2.644, 6 Ru at 2.704", "bader_charge_e": 0.06}], "structure": {"cell_ang": [[2.704, 0.0, 0.0], [1.352, 2.342, 0.0], [0.0, 0.0, 27.4]], "atoms_ang": ["Ru -1.352 -0.781 6.330", "Ru -1.352 0.781 8.377", "Ru -1.352 -0.781 10.511", "Ru -1.352 0.781 12.641", "Ru -1.352 -0.781 14.771", "Ru -1.352 0.781 16.900", "Ru -1.352 -0.781 19.035", "Ru -1.352 0.781 21.081"]}}, "run_times": ["r²SCAN relaxation of the crystal, in VASP (2 atoms): 491 s on 16 vCPUs (AMD EPYC).", "a search of cuts and their faces on the learned potential PET-MAD (8 atoms): 147 s on 16 vCPUs (AMD EPYC).", "r²SCAN relaxation of a slab, in VASP (8 atoms): 258 s on 16 vCPUs (Intel Xeon).", "r²SCAN trial of moments, in VASP (8 atoms): 308 s on 16 vCPUs (Intel Xeon).", "r²SCAN relaxation of a slab, from a shake, in VASP (8 atoms): 826 s on 16 vCPUs (AMD EPYC).", "r²SCAN single point of the closed cell, in VASP (8 atoms): 212 s on 16 vCPUs (Intel Xeon).", "r²SCAN single point of a slab, in VASP, 2 runs (8 atoms): 349 to 622 s each on 16 vCPUs (AMD EPYC, Intel Xeon).", "r²SCAN single point of a partly opened cut, in VASP, 11 runs (8 atoms): 266 to 609 s each on 16 vCPUs (AMD EPYC, Intel Xeon).", "PBEsol relaxation of the crystal, in VASP (2 atoms): 73 s on 16 vCPUs (AMD EPYC).", "PBEsol single point of the closed cell, in VASP (8 atoms): 106 s on 16 vCPUs (AMD EPYC).", "PBEsol single point of a slab, in VASP, 2 runs (8 atoms): 98 to 123 s each on 16 vCPUs (AMD EPYC, Intel Xeon).", "PBEsol single point of a partly opened cut, in VASP (8 atoms): 252 s on 16 vCPUs (AMD EPYC).", "RPBE relaxation of the crystal, in VASP (2 atoms): 80 s on 16 vCPUs (AMD EPYC).", "RPBE single point of the closed cell, in VASP (8 atoms): 117 s on 16 vCPUs (Intel Xeon).", "RPBE single point of a slab, in VASP, 2 runs (8 atoms): 146 to 238 s each on 16 vCPUs (AMD EPYC, Intel Xeon).", "RPBE single point of a partly opened cut, in VASP (8 atoms): 300 s on 16 vCPUs (AMD EPYC).", "r²SCAN+rVV10 single point of the closed cell, in VASP (8 atoms): 201 s on 16 vCPUs (AMD EPYC).", "r²SCAN+rVV10 single point of a slab, in VASP, 2 runs (8 atoms): 258 to 314 s each on 16 vCPUs (AMD EPYC).", "r²SCAN+rVV10 single point of a partly opened cut, in VASP (8 atoms): 672 s on 16 vCPUs (AMD EPYC).", "a search of faces in a wider cell on the learned potential PET-MAD, 2 runs (16 to 32 atoms): 176 to 525 s each on 16 vCPUs (AMD EPYC).", "r²SCAN phonons and stiffness of the unstrained crystal, in VASP (36 atoms): 9,406 s on 32 vCPUs (AMD EPYC)."]}